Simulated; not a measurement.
{"formula": "HfGeS", "space_group": "P4/nmm", "property": "phonon-limited electrical resistivity", "method": {"name": "Harmonic phonons and their coupling to the electrons by linear response in r²SCAN, without spin–orbit coupling, and then the Boltzmann equation, whose result our own script scales to the converged plasma energy", "program": "dft", "known_error": "In our tests it gave 0.35 to 1.6 times the measured resistivities of 37 compounds, and typically 0.85 times."}, "notes": ["The mesh of phonons stands for a supercell 13 Å wide. The electrons' smearing of 0.4 eV, with which the phonons were calculated, can hide a weak charge-density wave. For the sums over the Fermi surface, the phonons and their coupling were interpolated onto a much denser mesh.", "The resistivity that is given without an axis is the inverse of the conductivity's mean over directions, the mean free path is a mean too, and the plasma energy a root mean square.", "In our tests on 20 superconductors, λ in r²SCAN was typically 1.5 times the value inferred from experiment."], "caution": "Some of these results are doubtful; see the notes after them.", "structure": {"origin_choice": 2, "cell": {"a": 3.617, "c": 7.965}, "sites": [["Hf", "2c", 0.25, 0.25, 0.2731], ["Ge", "2a", 0.75, 0.25, 0], ["S", "2c", 0.25, 0.25, 0.6201]], "relaxed_in": "r²SCAN", "starting_structure": "a measured one from the Crystallography Open Database"}, "values": {"resistivity_300K_microohm_cm": 21, "resistivity_by_axis_300K_microohm_cm": {"a": 15, "c": 160}, "resistivity_rise_300K_percent_per_K": 0.37, "resistivity_77K_microohm_cm": 2.8, "resistivity_of_8nm_wire_along_best_of_three_axes_300K_microohm_cm": 55, "current_weighted_mean_free_path_300K_nm": 19, "drude_lifetime_300K_fs": 24, "electronic_thermal_conductivity_by_wiedemann_franz_300K_W_per_m_K": 34, "plasma_energy_eV": 3.1, "plasma_energy_by_axis_eV": {"a": 3.7, "c": 1.1}, "root_mean_square_fermi_speed_1e6_m_per_s": 0.69, "states_of_both_spins_at_fermi_level_per_eV_per_atom": 0.13, "electron_phonon_coupling_lambda": 0.17, "transport_electron_phonon_coupling": 0.19, "phonon_energy_below_which_half_of_the_transport_coupling_lies_meV": 18, "phonon_energy_below_which_half_of_the_resistivity_at_77K_lies_meV": 15}, "ground_state": {"method": "r²SCAN", "program": "dft", "energy_above_hull_meV_per_atom": 0, "magnetic_order": "none"}, "notes_on_the_results": {"notes": ["The ground state is a semimetal, whose bands overlap by under 0.5 eV, so the values depend strongly on where the functional puts the bands' edges. Two such crystals that we compared with measurements got only about a third of their measured resistivities.", "In μΩ cm, the resistivity is 1207 times the transport coupling, λ_tr, over the square of the plasma energy in eV, times 0.94 for how fully 300 K excites the phonons, and times 0.93 for the rest: the current favours the states that scatter least, and the bands change within kT of the Fermi level. The rise with temperature and the value at 77 K are by Ziman's formula, which at 77 K lay 10 to 80% above the full Boltzmann equation in our tests.", "The wire is a square one along a, the best of three directions at right angles, whose walls scatter every electron diffusely. Wires in other directions may differ: in our two tests on cubic metals, they gave up to 7% more in NiAl, and about twice as much in ReO₃.", "The mean free path isn't scaled to the converged plasma energy, and its convergence with the mesh for the Fermi surface wasn't checked. With an eighth of the points on the mesh for the Fermi surface, the resistivity comes out 8% lower, and changes by up to 10% along single directions, and the wire's differs by 15%. The density of states on the mesh for the Fermi surface is 5% above the converged one, so λ is probably about as much too high. The figure that is given for the states at the Fermi level is the converged one, and not the mesh's. The phonons' own mesh wasn't refined. At q = (0, 0, 0.5), q = (0.5, 0, 0.5) and q = (0.5, 0.5, 0.5) in the reciprocal axes of the cell that is given, where a distortion would double the primitive cell, the phonons are merely interpolated, so an instability there could be missed."]}, "run_times": {"this_property": ["r²SCAN single point, 2 runs (6 atoms): 8 s (100 k-points) and 10 s (800 k-points) on 4 vCPUs (AMD EPYC).", "r²SCAN relaxation (6 atoms, 384 k-points, 4 steps): 13 s on 4 vCPUs (AMD EPYC).", "r²SCAN DFPT electron–phonon coupling with its ground state, Boltzmann resistivity and Eliashberg equations (6 atoms, 432 k-points, 16-point q-mesh, 8,192-point fine k- and q-mesh): 29 min on 60 vCPUs (Intel Xeon).", "Together these used 29 vCPU-hours."]}}